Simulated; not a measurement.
{"title": "Selective deposition: the packing of a layer of BuSH [butanethiol] on bare Mo(110)", "series": [{"series": "Selective deposition: a layer of BuSH [butanethiol] on each surface", "what_changes": "the surface"}, {"series": "Selective deposition: a layer of each inhibitor on bare Mo(110)", "what_changes": "the inhibitor"}], "layer": "a layer of C₄H₉S from BuSH, held by S–Mo bonds", "equation": "BuSH → C₄H₉S* + ½ H₂", "notation": "A star marks what is bound to the surface.", "method": {"slab": "The slab was cut from the bulk crystal, with 4 atomic layers. The lowest 2 are held at the bulk's places. Its pattern was then repeated in a wider cell. For this record DFT relaxed all but the 44 held atoms of the slab's 88 (Mo₈₈), in a periodic cell of 12.96 by 13.34 Å at 117° (1.54 nm²) that is 27.5 Å high.", "dft": "Plane-wave PAW DFT, with a cutoff of 510 eV (around which the plane waves fade out), a 2×2 mesh of k-points shifted from Γ by 0.5 and 0.5 of a step, Gaussian smearing of 0.2 eV and a dipole correction. Each gas is one molecule in a box, at the same cutoff. Structures were converged on r²SCAN+rVV10's own forces, nearly always to 0.04 eV/Å, and to 0.1 unless a doubt says otherwise, by our optimiser, in which a learned potential only chooses the next point. Each energy is then a single point with a search for lower electronic states, magnetic ones included. The values in optB88-vdW, rev-vdW-DF2 and RPBE are such single points on r²SCAN+rVV10's structures, and not those methods' own minima or saddles. RPBE has no dispersion term, so can put a state that dispersion binds, as it does a large adsorbed molecule, far too high.", "form": "Its form is the product of a first reaction on the clean face: scission of its S–H bond. Our rule on r²SCAN+rVV10's rates picked it as the likeliest to last, of the forms that were calculated. The hydrogen that it leaves on the face is taken to go as H₂, with no barrier calculated. The fragment may well go on to lose more, which this layer leaves out.", "search": "Molecules were added one at a time, from 981 starts in all, which the potential PET-MAD (PET-MAD-S 1.6, learned from r²SCAN without spin), with D3(BJ) added, relaxed and ranked. The molecules could change their sites, and evenly spaced starts were tried too. The best were also annealed from 450 K with a second learned potential. At each listed coverage DFT took a few steps from the best few of each search, and relaxed the lowest. A lower packing may exist.", "lower_forms": "In r²SCAN+rVV10, a start from the packing of an inhibitor with other tails found the cell with 3 molecules 0.09 eV lower and the cell with 10 molecules 0.34 eV lower. DFT relaxed each such form, in which molecules or protons have moved, and perhaps some of the face's own atoms and bonds. The energies below are the lowest forms', but the structures, their other properties and the run times are the first search's."}, "known_errors": ["This method's transition states missed our check against measurements: r²SCAN+rVV10 put 18 of 19, mostly of small molecules on silicon and metals, lower against the gas than experiments do, and was off by 0.38 eV on average (76% of their mean size, or 3.7 decades in a rate at 250 °C), and rev-vdW-DF2 by 0.30 eV (59%). A second check judged r²SCAN+rVV10's mean errors by pass marks that we fixed beforehand. Its measurements are mostly of small molecules, and its desorptions mostly of weakly bound ones, near 200 K. The 55 free-energy barriers to desorption from metals were 22% off, mostly too high, which passes, but is no better than guessing one value for all (rev-vdW-DF2 was 30% off, mostly too low, and misses). Without Au and Ag r²SCAN+rVV10's error is 32%, which would miss. The 31 on bare oxides and graphite were 18% off, which passes (rev-vdW-DF2 was 29% off, and misses). The 20 prefactors of desorption were 1.5 decades off, mostly too high, which only just passes, but is no better than guessing one value for all. The 16 free-energy barriers to a first reaction on metals were 26% off, mostly too low, which misses (rev-vdW-DF2 was 26% off, mostly too low, and misses). The 14 free-energy barriers to a layer's decomposition on metals were 51% off, mostly too high, which misses, and is no better than guessing one value for all (rev-vdW-DF2 was 50% off, and misses). The worst was four times too high, in a perfect layer that left its fragments no free site, and 3 more layers gave no value. The 10 chances that a precursor reacts at a collision were 4.2 decades off, too high in 8, which misses, and is no better than guessing one value for all (rev-vdW-DF2 was 4.0 decades off, too high in 8, and misses). About half of those references are our estimates from the dose that saturates a face, whereas the calculation is for its best site. The 12 chances that H₂ or CH₄ reacts at a collision with a metal were 1.6 decades off, too high in 12, which passes (rev-vdW-DF2 was 1.0 decades off, too high in 10, and passes). The 43 full layers' densities were 27% off, which misses. On metals the outcome was right for 42 of 43 molecules that react on heating, and 18 of 27 that leave whole, which misses. Another 5 of its slowest cases hadn't ended. No rate was checked for a precursor of Mo, Ru or Hf, on a native oxide, or for any precursor on a layer.", "Of 30 random early layers that were searched again, twice as hard and from another seed, 28 (nine on conductors) were compared in r²SCAN+rVV10, as the other two had since been given another form. The full layer's count changed in 10 (36%), by one molecule in seven and by two in three, so its density is rough. At the same coverage the mean energy of adding moved by 0.05 eV on average (4% of its mean size), either way. The first molecule's moved by over 0.1 eV in five, and by 0.69 eV (32%) at most.", "Every molecule takes one form, that of the first on the clean face, and counts only if it lies about as close to the face as that. Later reactions, such as further bonds to the face or cross-links, are left out, as are the barriers to adding each molecule. The cell holds a whole number of molecules, so the density comes in steps of 0.65 per nm². A real layer has disorder and gaps that so small a cell can't show.", "Energies are electronic ones, extrapolated to no smearing, with no zero-point, thermal or entropy terms and no spin–orbit coupling. They hold for this slab and coverage, and the slab's size wasn't varied for this case.", "These are calculated steps on ideal slabs, and no forecast of whether or where a film grows, even where the methods agree. A rule that we built on such steps called 22 of 50 published cases of selective deposition rightly (44%), where always saying “no selectivity” gets 25."], "coverages": {"about": "An energy of adding is the equation's, for each molecule that was added since the row before, and is negative where that is favourable. Heights are those of each molecule's top atom above the clean face's four highest heavy atoms. The hidden share and the widest opening (a circle's diameter) are of the molecules' van der Waals spheres, seen from straight above. The spacing is the mean distance to the nearest molecule's foot. Charges are Bader's, for each molecule's largest fragment. All but the energies are r²SCAN+rVV10's.", "in_order": [{"molecules": 0, "per_nm2": 0.0, "dipole_e_Å": 0.1, "work_function_eV": 4.76}, {"molecules": 1, "per_nm2": 0.7, "energy_of_adding_eV": {"r²SCAN+rVV10": -3.02, "rev-vdW-DF2": -2.81, "optB88-vdW": -2.8, "RPBE": -1.73}, "bonds_to_the_face": {"S–Mo": {"for_each_molecule": 3.0, "mean_Å": 2.44}}, "heights_Å": [5.0], "spacing_Å": 13.0, "hidden_share": 0.2, "widest_opening_Å": 8.9, "charge_e": -0.61, "dipole_e_Å": 0.62, "work_function_eV": 4.15}, {"molecules": 2, "per_nm2": 1.3, "bonds_to_the_face": {"S–Mo": {"for_each_molecule": 3.0, "mean_Å": 2.44}}, "heights_Å": [5.0, 5.0], "spacing_Å": 5.5, "hidden_share": 0.39, "widest_opening_Å": 6.5, "charge_e": -0.65, "dipole_e_Å": 1.01, "work_function_eV": 3.67}, {"molecules": 3, "per_nm2": 2.0, "bonds_to_the_face": {"S–Mo": {"for_each_molecule": 3.0, "mean_Å": 2.43}}, "heights_Å": [5.0, 5.0, 5.1], "spacing_Å": 4.9, "hidden_share": 0.59, "widest_opening_Å": 4.3, "charge_e": -0.66, "dipole_e_Å": 1.27, "work_function_eV": 3.37}, {"molecules": 4, "per_nm2": 2.6, "bonds_to_the_face": {"S–Mo": {"for_each_molecule": 3.2, "mean_Å": 2.48}}, "heights_Å": [5.0, 5.0, 5.0, 5.0], "spacing_Å": 4.7, "hidden_share": 0.78, "widest_opening_Å": 2.5, "charge_e": -0.68, "dipole_e_Å": 1.47, "work_function_eV": 3.13}, {"molecules": 5, "per_nm2": 3.3, "bonds_to_the_face": {"S–Mo": {"for_each_molecule": 3.2, "mean_Å": 2.47}}, "heights_Å": [4.9, 5.0, 5.0, 7.3, 7.5], "spacing_Å": 4.2, "hidden_share": 0.86, "widest_opening_Å": 2.5, "charge_e": -0.67, "dipole_e_Å": 1.65, "work_function_eV": 2.9}, {"molecules": 6, "per_nm2": 3.9, "bonds_to_the_face": {"S–Mo": {"for_each_molecule": 3.2, "mean_Å": 2.47}}, "heights_Å": [5.0, 6.5, 7.0, 7.0, 7.4, 7.6], "spacing_Å": 4.1, "hidden_share": 0.94, "widest_opening_Å": 1.5, "charge_e": -0.67, "dipole_e_Å": 1.78, "work_function_eV": 2.75}, {"molecules": 7, "per_nm2": 4.6, "bonds_to_the_face": {"S–Mo": {"for_each_molecule": 3.0, "mean_Å": 2.44}}, "heights_Å": [5.4, 7.1, 7.2, 7.3, 7.3, 7.3, 7.9], "spacing_Å": 3.9, "hidden_share": 0.98, "widest_opening_Å": 1.4, "charge_e": -0.66, "dipole_e_Å": 1.86, "work_function_eV": 2.65}, {"molecules": 8, "per_nm2": 5.2, "bonds_to_the_face": {"S–Mo": {"for_each_molecule": 3.4, "mean_Å": 2.54}}, "heights_Å": [6.5, 7.5, 7.6, 7.7, 7.7, 7.7, 7.8, 7.8], "spacing_Å": 3.9, "hidden_share": 0.99, "widest_opening_Å": 0.5, "charge_e": -0.64, "dipole_e_Å": 1.94, "work_function_eV": 2.55}, {"molecules": 9, "per_nm2": 5.9, "is": "the full layer", "bonds_to_the_face": {"S–Mo": {"for_each_molecule": 3.0, "mean_Å": 2.52}}, "heights_Å": [7.7, 7.7, 7.7, 7.8, 7.8, 7.8, 7.8, 7.8, 7.8], "spacing_Å": 3.8, "hidden_share": 1.0, "widest_opening_Å": 0.0, "charge_e": -0.62, "dipole_e_Å": 1.89, "work_function_eV": 2.61}, {"molecules": 10, "per_nm2": 6.5, "is": "one more than the full layer", "bonds_to_the_face": {"S–Mo": {"for_each_molecule": 3.1, "mean_Å": 2.48}}, "heights_Å": [8.0, 8.1, 8.1, 8.1, 8.1, 8.1, 8.2, 8.2, 8.2, 8.2], "spacing_Å": 3.5, "hidden_share": 0.99, "widest_opening_Å": 0.6, "charge_e": -0.61, "dipole_e_Å": 2.21, "work_function_eV": 2.23}]}, "full_layer": {"criterion": "By our own criterion the layer is full once further molecules would each gain over 2.0 eV less than the first, on average. That is, roughly and within bounds of our own, how much more weakly a molecule could bind and still be taken up and stay at 200 °C.", "molecules": 9, "per_nm2": 5.9, "count_by_each_method_among_the_listed_coverages": {"r²SCAN+rVV10": 9, "rev-vdW-DF2": 9, "optB88-vdW": 9, "RPBE": 9}}, "values": [{"quantity": "the energy of adding the first molecule", "eV": {"r²SCAN+rVV10": -3.02, "rev-vdW-DF2": -2.81, "optB88-vdW": -2.8, "RPBE": -1.73}, "agreement": "The slab's 3 methods with dispersion agree on the sign, and span 0.22 eV, or 7% of r²SCAN+rVV10's value. RPBE, without dispersion, has the same sign as r²SCAN+rVV10."}, {"quantity": "the mean energy of adding a molecule, up to the full layer", "eV": {"r²SCAN+rVV10": -2.71, "rev-vdW-DF2": -2.52, "optB88-vdW": -2.61, "RPBE": -1.13}, "agreement": "The slab's 3 methods with dispersion agree on the sign, and span 0.19 eV, or 7% of r²SCAN+rVV10's value. RPBE, without dispersion, has the same sign as r²SCAN+rVV10."}], "notes": ["On a 3×3 mesh of k-points, r²SCAN+rVV10 moves the first molecule's energy by +0.01 eV (0%).", "On a 3×3 mesh of k-points, r²SCAN+rVV10 moves the full layer's mean energy by +0.00 eV (0%)."], "structure": {"about": "The full layer as r²SCAN+rVV10 relaxed it, in Å, without the hydrogens on carbon. The vacuum lies along +z.", "cell_in_the_plane": [[12.96, 0.0], [-6.1, 11.86]], "molecules": ["C 4.93 12.91 19.46; C 3.87 13.30 18.44; C 4.04 12.61 17.08; C 2.92 13.02 16.15; S 3.09 12.49 14.38", "C 8.82 5.27 19.48; C 7.89 5.70 18.34; C 8.00 4.78 17.13; C 7.07 5.16 15.98; S 7.16 3.81 14.71", "C 6.86 9.06 19.50; C 5.87 9.41 18.40; C 6.08 8.61 17.11; C 5.06 8.99 16.06; S 5.18 8.01 14.47", "C -3.14 11.67 19.48; C -4.16 12.03 18.41; C -3.99 11.27 17.10; C -5.06 11.67 16.11; S -4.88 10.96 14.40", "C 0.98 3.70 19.41; C -0.08 4.15 18.42; C -0.04 3.41 17.08; C -1.15 3.90 16.18; S -1.03 3.42 14.40", "C 11.80 7.90 19.51; C 10.84 8.33 18.41; C 10.99 7.50 17.14; C 10.06 7.93 16.02; S 10.13 6.69 14.63", "C 1.93 10.39 19.49; C 0.91 10.75 18.42; C 1.10 9.97 17.11; C 0.07 10.38 16.09; S 0.20 9.52 14.44", "C 6.00 2.31 19.42; C 4.97 2.76 18.40; C 4.99 1.97 17.09; C 3.92 2.50 16.16; S 3.99 1.92 14.40", "C 3.80 6.54 19.54; C 2.85 6.97 18.43; C 3.02 6.15 17.16; C 2.09 6.54 16.03; S 2.19 5.25 14.71"], "atoms_of_the_face_that_they_are_bonded_to": "Mo 6.11 6.47 12.60; Mo 4.21 11.28 12.56; Mo 3.83 8.60 12.58; Mo 3.43 5.92 12.68; Mo 7.98 1.59 12.55; Mo 1.54 10.79 12.74; Mo 1.16 8.08 12.59; Mo 0.82 5.38 12.67; Mo 5.76 3.77 12.69; Mo 5.34 1.04 12.57; Mo -1.12 10.24 12.57; Mo -1.52 7.53 12.70; Mo -1.88 4.82 12.62; Mo 3.07 3.20 12.59; Mo 2.64 0.50 12.77; Mo -3.78 9.69 12.56; Mo 8.81 6.98 12.61; Mo 8.38 4.33 12.64; Mo 0.38 2.66 12.57; Mo 0.00 -0.01 12.55; Mo 6.51 9.18 12.73; Mo 10.63 2.10 12.76"}, "run_times": ["search for a layer's packing with the learned potential PET-MAD and D3(BJ), 11 runs (102 to 242 atoms): 261 to 1,420 s each on 32 vCPUs (AMD EPYC).", "r²SCAN+rVV10 relaxation, with the learned potential PET-MAD choosing the steps, 3 runs (88 to 200 atoms): 139 to 960 s each on 16 vCPUs (AMD EPYC, Intel Xeon).", "r²SCAN+rVV10 single point, with a search for lower electronic states, 13 runs (88 to 228 atoms): 1,007 to 2,585 s each on 16 vCPUs (AMD EPYC, Intel Xeon).", "anneals by molecular dynamics, and relaxations with a learned potential, and not DFT, 10 runs (102 to 228 atoms): 202 to 276 s each on one shared H100.", "r²SCAN+rVV10 start of a relaxation, with the learned potential PET-MAD choosing the steps, 50 runs (102 to 228 atoms): 182 to 809 s each on 16 vCPUs (AMD EPYC, Intel Xeon).", "r²SCAN+rVV10 relaxation of a molecule in the DFT code, with the learned potential PET-MAD choosing the steps, 2 runs (2 to 15 atoms): 13 to 36 s each on 8 vCPUs (AMD EPYC).", "r²SCAN+rVV10 single point of a molecule in the DFT code, with a search for lower electronic states, 2 runs (2 to 15 atoms): 14 to 39 s each on 8 vCPUs (AMD EPYC).", "search for a layer's weakest molecule with the learned potential PET-MAD and D3(BJ) (214 atoms): 92 s on 16 vCPUs (Intel Xeon).", "rev-vdW-DF2 single point, with a search for lower electronic states, 11 runs (88 to 228 atoms): 537 to 1,060 s each on 16 vCPUs (AMD EPYC, Intel Xeon).", "optB88-vdW single point, with a search for lower electronic states, 11 runs (88 to 228 atoms): 552 to 990 s each on 16 vCPUs (AMD EPYC).", "RPBE single point, with a search for lower electronic states, 11 runs (88 to 228 atoms): 549 to 815 s each on 16 vCPUs (AMD EPYC, Intel Xeon).", "rev-vdW-DF2 single point of a molecule in the DFT code, with a search for lower electronic states, 2 runs (2 to 15 atoms): 14 to 28 s each on 8 vCPUs (AMD EPYC).", "optB88-vdW single point of a molecule in the DFT code, with a search for lower electronic states, 2 runs (2 to 15 atoms): 14 to 29 s each on 8 vCPUs (AMD EPYC).", "RPBE single point of a molecule in the DFT code, with a search for lower electronic states, 2 runs (2 to 15 atoms): 7 to 17 s each on 8 vCPUs (AMD EPYC).", "r²SCAN+rVV10 single point, with a search for lower electronic states, 3 runs (88 to 214 atoms): 865 to 1,409 s each on 32 vCPUs (AMD EPYC, Intel Xeon)."]}